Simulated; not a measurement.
{"formula": "Ba2TiTaO6", "space_group": "Immm", "property": "relaxed structure and formation energy", "method": {"name": "r²SCAN+U (U = 1.4 eV on Ti)", "program": "dft", "known_error": "On oxides and halides with a U in our tests, it missed measured formation enthalpies by 0.03 eV per atom and volumes by 1% on average. Its competing phases and elements may have used any of our builds. Put on one zero, their energies agreed within 0.13 meV per atom in nine of ten, but about one magnetic run in fifty ended in another state."}, "notes": ["A learned potential took the relaxation's first steps, and DFT finished it. No distortion of lower symmetry was looked for, except any that an order of spins or orbitals brings, so the crystal may be unstable against one.", "The values with spin–orbit coupling rest on a further run, with no atom moved and the spins started along c. All the others leave it out.", "The hull is built from a list of measured and predicted phases of these elements, in the same method. Most of those were relaxed by a learned potential and then loosely by DFT, which in a few left the potential's cell as it was.", "The energies of the metals with a U, and of O₂, F₂ and Cl₂, each have a shift that is fitted to measured formation enthalpies.", "A label such as O1 counts that element's sites, in the structure's order.", "The formation energy is relative to bcc Ba, Ti's fitted energy, bcc Ta and O₂'s fitted energy.", "Its gap is called direct or indirect in the zone of the magnetic cell, which is twice as large as the crystal's primitive cell and folds its bands.", "In our tests on six oxides and oxyhalides of Ti or V with one d electron, the gap in r²SCAN with a U was 0.1 to 0.7 eV too narrow in three, but about 0.8 too wide in the three whose measured gaps are only 0.1 to 0.2 eV.", "r²SCAN+U can choose the wrong magnetic order, or give one to a crystal that really has none.", "A U can give moments to a compound with one d electron that really has none, as it does the metal SrVO₃, and VO₂, whose ions really pair.", "With a U, an order of the d orbitals can distort a crystal far more than it really does."], "caution": "Some of these results are doubtful; see the notes after them.", "values": {"formation_energy_eV_per_atom": -3.394, "energy_above_hull_meV_per_atom": 0, "band_gap_eV": 0.55, "gap_is_direct": false, "least_direct_gap_eV": 0.71, "density_g_per_cm3": 7.34, "volume_Å3_per_atom": 13.56, "magnetic_order": "antiferromagnetic", "kind_of_order_is_decided_in_this_method": true, "net_moment_μB_per_formula_unit": 0.0, "formation_energy_with_spin_orbit_eV_per_atom": -3.393, "band_gap_with_spin_orbit_eV": 0.53, "dimensions_of_bonding": 3, "is_polar": false, "nearest_neighbours_Å": {"Ta–O": 2.0, "Ti–O": 2.06, "Ba–O": 2.85}, "neighbours": {"Ba": "12 O (2 at 2.85 and 10 at 2.89 Å) [BaO₁₂ cuboctahedron]", "Ti": "6 O (4 at 2.06 and 2 at 2.11 Å) [TiO₆ octahedron]", "Ta": "6 O at 2.00 Å [TaO₆ octahedron]", "O1": "1 Ta at 2.00 Å, 1 Ti at 2.11 Å (Ta–O–Ti 180°) and 4 Ba (2 at 2.85 and 2 at 2.89 Å)", "O2": "1 Ta at 2.00 Å, 1 Ti at 2.06 Å (Ta–O–Ti 179°) and 4 Ba at 2.89 Å"}, "shortest_distances_of_other_pairs_Å": {"Ba–Ti": 3.51, "Ba–Ta": 3.52}, "lowest_mixture_of_other_formulas": [{"formula": "Ba3Ti2TaO9", "space_group": "P-3m1", "share_of_atoms": 0.5, "formation_energy_eV_per_atom": -3.397, "structure_is_by_analogy": true}, {"formula": "Ba3TiTa2O9", "space_group": "C2/m", "share_of_atoms": 0.5, "formation_energy_eV_per_atom": -3.35, "structure_is_from": "OQMD"}], "energy_above_that_mixture_meV_per_atom": -20}, "structure": {"cell": {"a": 5.701, "b": 5.788, "c": 8.22}, "sites": [["Ba", "4i", 0, 0, 0.2483], ["Ti", "2b", 0, 0.5, 0.5], ["Ta", "2d", 0.5, 0, 0.5], ["O", "4j", 0.5, 0, 0.2569], ["O", "8n", 0.2481, 0.255, 0]], "relaxed_in": "r²SCAN+U (U = 1.4 eV on Ti)", "before_relaxation": {"source": "a calculated one from the Open Quantum Materials Database", "space_group": "Fm-3m", "cell": {"a": 8.116}, "sites": [["Ba", "8c", 0.25, 0.25, 0.25], ["Ti", "4a", 0, 0, 0], ["Ta", "4b", 0.5, 0.5, 0.5], ["O", "24e", 0.2509, 0, 0]]}}, "notes_on_the_results": {"notes": ["The crystal's relaxation began in space group Fm-3m with 10 atoms in the primitive cell, and didn't keep that symmetry.", "Through its 12 O, Ba shares faces with 6 Ba, 4 Ti and 4 Ta, and corners with 12 Ba. Through its 6 O, Ti shares faces with 8 Ba, and corners with 6 Ta. Through its 6 O, Ta shares faces with 8 Ba, and corners with 6 Ti.", "No other structure of this formula was found to lie lower.", "Against the structure on which the magnetic orders were first compared, the lowest one's relaxation strains the crystal by up to 1.1%.", "Occupations of the d shells' natural orbitals, out of 1 for each spin, with U = 1.4 eV on Ti: Ti, majority 0.94, 0.23, 0.21, 0.12 × 2 and minority 0.21, 0.20, 0.11 × 2, 0.09.", "The electrons with a U may settle in several states, and this is the lowest that a search found in this cell. The orbitals with a U have less symmetry than the starting structure, and the atoms were free to follow."]}, "run_times": {"relaxation_and_ground_state": ["The learned potential PET-MAD, first guess at the structure, which DFT may not use (10 atoms): 13 s on 4 vCPUs (AMD EPYC).", "r²SCAN+U single point, 14 runs: from 8 s to 38 s (both of those: 10 atoms, 4×4×4 k-mesh, spin-polarised) on 4 vCPUs (AMD EPYC), summing to 3.9 min.", "r²SCAN+U single point, 8 runs (spin-polarised): from 12 s (20 atoms, 108 k-points, light settings) to 76 s (40 atoms, 80 k-points) on 16 vCPUs, summing to 6.3 min.", "r²SCAN+U search for the lowest filling of the orbitals, 3 runs (spin-polarised, light settings): from 33 s (20 atoms, 8 k-points) to 67 s (10 atoms, 16 k-points) on 4 vCPUs (AMD EPYC), summing to 2.5 min.", "r²SCAN+U relaxation, 11 runs (spin-polarised): from 9 s (10 atoms, 5×5×5 k-mesh, 3 steps) to 2.5 min (20 atoms, 160 k-points, 14 steps) on 16 vCPUs (AMD EPYC), summing to 11 min.", "r²SCAN+U relaxation, 2 runs (10 atoms): 14 s (7×7×7 k-mesh, 4 steps) and 16 s (5×5×5 k-mesh, 6 steps) on 4 vCPUs (AMD EPYC).", "r²SCAN+U single point (10 atoms, 4×4×4 k-mesh, spin-polarised): 94 s on 4 vCPUs (AMD EPYC).", "r²SCAN+U single point with band energies, 4 runs (20 atoms, spin-polarised): from 13 s (48 k-points, bands at 13 k-points) to 57 s (150 k-points, bands at 161 k-points) on 16 vCPUs (AMD EPYC), summing to 1.9 min.", "r²SCAN+U+SOC single point with band energies (20 atoms, 48 k-points, bands at 13 k-points): 2.4 min on 16 vCPUs (AMD EPYC).", "Together these used 6.3 vCPU-hours."]}}